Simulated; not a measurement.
{"property": "formation energy and charge levels of a defect in a 2D semiconductor or insulator", "host": "monolayer MoSe₂ (2H)", "formula": "MoSe2", "defect": "Ti on a site of Se", "symbol": "Ti_Se", "series": ["Atoms on a site of Se, in monolayer MoSe₂, with what is put in changing", "Monolayers with Ti on the site of an anion, with the host changing"], "method": "Plane-wave PAW DFT in our DFT code, on a free-standing monolayer that repeats only in its plane, with no symmetry and no vibrations. r²SCAN+rVV10 made 81 rough relaxations in a cell of 48 sites at one k-point, from different sites, remade bonds, random moves and net spins, and from the lowest neutral shapes among 120 relaxations in the learned potential PET-MAD and in another. r²SCAN+rVV10 relaxed the lowest few at each charge in the main cell of 108 sites at Γ, and HSE06, which has no dispersion here, relaxed the lowest few of those, and each charge's shape at the next. r²SCAN+rVV10 also tried HSE06's lowest. rev-vdW-DF2 relaxed only r²SCAN+rVV10's lowest, or failing that HSE06's. Each of these three functionals has its own lattice, which is held. Forces were brought under 0.025 eV/Å. The charges from −2 to +2 were tried. The screened hybrid is a single point on HSE06's structure. It is r²SCAN with a share of exact exchange that follows the sheet's calculated screening, from 6% at short range to 100% at long range. Spin–orbit coupling is only in the values that name it, which are single points with any moment along the normal. Each listed charge's lowest state in the main cell was tested by our DFT code's search for lower electronic states. A charged cell is corrected to a lone defect by our own form of the dielectric-slab correction (after Komsa and others, Phys. Rev. X 4, 031044), with r²SCAN+rVV10's static polarisabilities and the far atoms' potentials.", "lab_check_and_known_error": "This kind missed its lab check for levels, sites and ionisation energies, and passed it for the type of doping. The levels were measured by tunnelling in Mo and W dichalcogenides on substrates, while these sheets are free, and are themselves uncertain by 0.1 to 0.35 eV. With spin–orbit shifts added, HSE06's one-electron levels missed 21 measured depths by 0.30 eV on average (14% of the gap, against a mark of 10%), mostly by being shallower, and ordered 87% of clearly different pairs rightly. Its charge transition levels missed 12 by 0.29 eV (15%), the screened hybrid's by 0.27 (14%), and both ordered only 55% rightly. HSE06 had the measured type of doping in 24 of 26 cases, and the site, shape or spin in 10 of 14, some of them measured on thicker crystals, and two hosts' ionisation energies missed by 3% on average. Before doubtful measurements were set aside those were 25 of 29, 10 of 15 and, for three hosts, 6%. No formation energy was checked against a measurement. In r²SCAN+rVV10, and mostly in Mo and W dichalcogenides, a cell about twice as large moved formation energies and levels by 0.02 eV on average (under 1% of the mean energy or gap), though a shallow carrier's can move by 0.2. In that functional VASP repeated 49 formation energies to 0.02 eV on average (0.7% of their mean size), and 99 levels to under 0.01 eV (0.3% of the gap). In 59 cases from across this kind, a search with three times the starts found an HSE06 state that was over 0.1 eV lower (4% of a typical gap) at 10 of 195 charges, by up to 0.85 eV, though at none in a Mo or W dichalcogenide.", "definitions": "A defect counts as named while its guests stay near their sites and no other atom leaves its own by most of a bond. Other defects of the same atoms, such as swaps, weren't searched in full. Charge transition levels are thermodynamic, between the lowest shapes and spins found at each charge, and include the weakly screened energy of charging a sheet in vacuum. Of the band gaps, only the screened hybrid's and G₀W₀'s have that energy too, so a level just beyond another method's edge (a negative depth) can be inside a free sheet's gap. The screened hybrid's depths can be a few tenths of an eV too large, as its gap is mostly wider than G₀W₀'s and lacks spin–orbit coupling. A substrate or a dielectric would narrow the gap, and make donors and acceptors shallower. A carrier spreads over the cell if its mean weight on the outer half of the atoms is over 60% of that on all. A charge that is only such a carrier isn't counted, and a method that doesn't hold a charge has no value for its levels. A defect that is positive at mid-gap acts as a donor, and one that is negative as an acceptor, while a neutral one may still be a deep trap. There two charges are given where a level lies within 0.1 eV, and a neutral defect's spread carrier counts as given up. The screening length is 2π times the in-plane polarisability. One-electron levels are Kohn–Sham eigenvalues above that method's valence band, aligned by the far atoms with no charge correction. They're among the ten bands on either side of the last filled one, less those that spread over the cell. Without spin or spin–orbit coupling each holds two electrons. HSE06's solid reservoirs have r²SCAN+rVV10's cells, which are scaled to its own minimum unless they hold layers, chains or molecules. In a limit that is rich in one of the host's elements, the monolayer sets the other's, and no further compound is considered. A method in which the monolayer is unstable against its elements has no such limits. Heights count from the bent sheet, and nearest atoms are in Å from the defect's middle, with z along the normal. Moments are Hirshfeld's. A small v is a vacancy.", "notes": ["Ti_Se(-1) ended with another shape in rev-vdW-DF2 than it started with.", "In HSE06 the level to the charge +2 lies well inside the valence band, and isn't listed.", "In HSE06 the level to the charge -2 lies well inside the conduction band, and isn't listed.", "In HSE06 the charge -1 is stable over less than 0.15 eV, which is within the method's error."], "host_values": {"lattice_constants_Å": {"HSE06": [3.281], "r²SCAN+rVV10": [3.304], "rev-vdW-DF2": [3.304]}, "bonds_in_HSE06_Å": {"Mo–Se": [2.51]}, "band_gap_eV": {"HSE06": 1.98, "screened hybrid": 2.44, "r²SCAN+rVV10": 1.57, "rev-vdW-DF2": 1.49, "r²SCAN+rVV10 with spin–orbit coupling": 1.46, "G₀W₀ from r²SCAN, on HSE06's structure": 2.18}, "valence_band_from_the_vacuum_eV": {"HSE06": -5.72, "screened hybrid": -5.99, "r²SCAN+rVV10": -5.58, "rev-vdW-DF2": -5.53, "r²SCAN+rVV10 with spin–orbit coupling": -5.48}, "static_screening_length_in_r²SCAN+rVV10_Å": 49.5, "carriers_trapped_by_the_perfect_sheet": {"about": "In the same cells and methods, the sheet with no defect was searched for a pair of holes or of electrons that traps itself, from joined atoms and broken bonds, and in HSE06 for a single carrier, from a few distortions. A positive depth means that they are lower trapped than in the band, and a negative one that the state is metastable. No barrier to trapping was calculated, and none of this was checked against a measurement.", "states": [{"carriers": "an electron", "structure_in_HSE06": "No bond is made or broken. The largest moment is 0.53 μB, on Mo.", "transition": "(0/-1)", "below_the_conduction_band_eV": {"HSE06": -0.29, "screened hybrid": -0.07}}]}, "formation_energy_eV_per_formula_unit": {"HSE06": -2.31, "r²SCAN+rVV10": -2.05, "rev-vdW-DF2": -1.85}}, "formation_energy_when_neutral_eV": {"from hcp Ti and solid Se (P3_121)": {"HSE06": 2.37, "r²SCAN+rVV10": 2.54, "rev-vdW-DF2": 2.47}, "on the two limits": "They are lower bounds, since a guest's own compounds with the host's elements may form first, which can raise them by several eV.", "Mo-rich, with Ti from hcp Ti": {"HSE06": 1.21, "r²SCAN+rVV10": 1.52, "rev-vdW-DF2": 1.55}, "Se-rich, with Ti from hcp Ti": {"HSE06": 2.37, "r²SCAN+rVV10": 2.54, "rev-vdW-DF2": 2.47}}, "charge_with_the_Fermi_level_at_mid_gap": {"HSE06": "0", "screened hybrid": "0", "r²SCAN+rVV10": "0", "rev-vdW-DF2": "0"}, "charges_stable_within_the_gap": {"HSE06": [1, 0, -1], "screened hybrid": [1, 0, -1]}, "charge_transition_levels": [{"transition": "(+1/0)", "from_the_vacuum_eV": {"HSE06": -5.44, "screened hybrid": -5.46, "r²SCAN+rVV10": -5.49, "rev-vdW-DF2": -5.54, "r²SCAN+rVV10 with spin–orbit coupling": -5.48}, "above_the_valence_band_eV": {"HSE06": 0.28, "screened hybrid": 0.53, "r²SCAN+rVV10": 0.09, "rev-vdW-DF2": -0.01, "r²SCAN+rVV10 with spin–orbit coupling": 0.0}, "below_the_conduction_band_eV": {"HSE06": 1.69, "screened hybrid": 1.91, "r²SCAN+rVV10": 1.48, "rev-vdW-DF2": 1.5, "r²SCAN+rVV10 with spin–orbit coupling": 1.46}}, {"transition": "(0/-1)", "from_the_vacuum_eV": {"HSE06": -3.84, "screened hybrid": -3.77, "r²SCAN+rVV10": -3.8, "rev-vdW-DF2": -3.81, "r²SCAN+rVV10 with spin–orbit coupling": -3.8}, "above_the_valence_band_eV": {"HSE06": 1.88, "screened hybrid": 2.21, "r²SCAN+rVV10": 1.78, "rev-vdW-DF2": 1.73, "r²SCAN+rVV10 with spin–orbit coupling": 1.69}, "below_the_conduction_band_eV": {"HSE06": 0.09, "screened hybrid": 0.22, "r²SCAN+rVV10": -0.21, "rev-vdW-DF2": -0.23, "r²SCAN+rVV10 with spin–orbit coupling": -0.22}}], "agreement_of_the_methods": "HSE06, r²SCAN+rVV10 and rev-vdW-DF2 agree on the sign of the formation energy from the elements, and span 0.17 eV, or 7% of the largest. HSE06, screened hybrid, r²SCAN+rVV10 and rev-vdW-DF2 agree on its charge at mid-gap. From the vacuum, the 4 functionals' (+1/0) levels span 0.10 eV, or 5% of HSE06's gap. From the vacuum, the 4 functionals' (0/-1) levels span 0.07 eV, or 4% of HSE06's gap.", "states": [{"charge": 1, "method": "HSE06", "net_spin_μB": 1, "structure": "One Ti lies 0.20 Å outwards and 0.61 Å sideways from a site of Se, with 4 Mo at 2.58 (×2), 3.03 and 3.64 Å and 4 Se at 2.67 (×2) and 3.25 (×2) Å.", "largest_moments_μB": ["Ti 1.00", "Mo 0.38", "Mo -0.29", "Mo -0.29", "Mo 0.06"], "Bader_charges_e": ["Ti +1.18"], "one_electron_levels_in_the_gap_eV": {"HSE06": ["1.65: up, empty, 46% on Mo, 29% on Ti, 25% on Se", "1.68: up, empty, 66% on Mo, 21% on Se, 13% on Ti", "1.90: up, empty, 58% on Mo, 24% on Ti, 19% on Se", "1.07: down, empty, 57% on Mo, 25% on Se, 17% on Ti", "1.90: down, empty, 54% on Mo, 28% on Se, 18% on Ti"], "r²SCAN+rVV10 with spin–orbit coupling": ["0.52: empty", "1.09: empty", "1.22: empty", "1.26 (×2): empty"]}, "charge_correction_eV": 0.78, "nearest_atoms": ["Ti 0.00 0.00 1.76", "Mo -2.07 1.19 -0.11", "Mo 1.09 1.26 -0.21", "Mo -0.55 -1.58 -0.20", "Se 2.65 0.30 1.61", "Se 1.06 -2.45 1.61", "Se -2.10 3.05 1.58", "Se -3.70 0.28 1.58", "Se 1.05 3.06 1.56", "Se -2.13 -2.45 1.56", "Se -0.52 0.30 -1.86", "Mo 2.73 -1.58 -0.06"]}, {"charge": 0, "method": "HSE06", "net_spin_μB": 0, "structure": "One Ti lies 0.07 Å outwards from a site of Se, with 3 Mo at 2.58 Å and 6 Se at 3.16 Å.", "Bader_charges_e": ["Ti +1.15"], "one_electron_levels_in_the_gap_eV": {"HSE06": ["0.10 (×2): filled, 68% on Mo, 24% on Se, 8% on Ti"], "r²SCAN+rVV10 with spin–orbit coupling": ["0.01 (×2): filled", "0.11 (×2): filled"]}, "nearest_atoms": ["Ti 0.00 0.00 1.61", "Mo -1.60 0.91 -0.21", "Mo 1.60 0.91 -0.21", "Mo 0.00 -1.85 -0.21", "Se -1.57 2.73 1.55", "Se 1.57 2.73 1.55", "Se 1.59 -2.74 1.55", "Se -1.59 -2.74 1.55", "Se 3.16 -0.02 1.55", "Se -3.16 -0.02 1.55", "Se 0.00 -0.01 -1.90"]}, {"charge": -1, "method": "HSE06", "net_spin_μB": 1, "structure": "One Ti lies 0.19 Å outwards and 0.11 Å sideways from a site of Se, with 3 Mo at 2.67 (×2) and 2.74 Å and 6 Se at 3.06 (×2), 3.18 (×2) and 3.26 (×2) Å.", "largest_moments_μB": ["Ti 1.40", "Mo -0.29", "Mo -0.29", "Mo -0.26", "Mo 0.18", "Mo 0.10", "Mo 0.10"], "Bader_charges_e": ["Ti +1.10"], "one_electron_levels_in_the_gap_eV": {"HSE06": ["0.34: up, filled, 53% on Mo, 26% on Ti, 22% on Se", "0.42: up, filled, 48% on Mo, 29% on Ti, 23% on Se", "0.77: up, filled, 65% on Ti, 22% on Mo, 14% on Se", "0.45: down, filled, 60% on Mo, 25% on Se, 15% on Ti", "0.53: down, filled, 61% on Mo, 25% on Se, 14% on Ti"], "r²SCAN+rVV10 with spin–orbit coupling": ["0.24: filled", "0.32: filled", "0.40: filled", "0.43: filled", "1.26: filled"]}, "charge_correction_eV": 0.67, "nearest_atoms": ["Ti 0.00 0.00 1.73", "Mo 0.00 -1.97 -0.18", "Mo -1.63 0.84 -0.21", "Mo 1.63 0.83 -0.21", "Se 1.56 2.63 1.56", "Se -1.57 2.63 1.56", "Se -1.59 -2.84 1.57", "Se 1.59 -2.85 1.57", "Se -3.18 -0.12 1.54", "Se 3.17 -0.12 1.55", "Se 0.00 -0.11 -1.85"]}], "run_times": ["r²SCAN+rVV10 single point in our DFT code (48 atoms): 16 s on 4 vCPUs (AMD EPYC).", "r²SCAN+rVV10 rough relaxations of the search, up to eight in turn, in our DFT code, 20 runs (48 atoms): 67 to 3,522 s each on 4 vCPUs (AMD EPYC, Intel Xeon).", "relaxations with a learned potential, and not DFT (48 atoms): 8 s on one shared H100.", "relaxations with the learned potential PET-MAD, and not DFT (48 atoms): 129 s on 16 vCPUs (AMD EPYC).", "r²SCAN+rVV10 single point in our DFT code, 7 runs (108 atoms): 37 to 235 s each on 16 vCPUs (AMD EPYC, Intel Xeon).", "r²SCAN+rVV10 relaxation in our DFT code, 9 runs (108 atoms): 71 to 472 s each on 16 vCPUs (AMD EPYC, Intel Xeon).", "HSE06 single point in our DFT code (108 atoms): 18 s on one H200.", "HSE06 relaxation in our DFT code, 8 runs (108 atoms): 14 to 35 s each on one H200.", "HSE06 relaxation in our DFT code, 3 runs (108 atoms): 1,152 to 3,836 s each on 16 vCPUs (Intel Xeon).", "HSE06 search for a lower electronic state in our DFT code, 4 runs (108 atoms): 37 to 172 s each on one H200.", "r²SCAN+rVV10 search for a lower electronic state in our DFT code, 5 runs (108 atoms): 336 to 2,606 s each on 16 vCPUs (AMD EPYC, Intel Xeon).", "screened hybrid single point in our DFT code (108 atoms): 23 s on one H200.", "screened hybrid single point with a search for a lower electronic state in our DFT code, 4 runs (108 atoms): 49 to 204 s each on one H200.", "rev-vdW-DF2 single point in our DFT code (108 atoms): 30 s on 16 vCPUs (AMD EPYC).", "rev-vdW-DF2 relaxation with a search for a lower electronic state in our DFT code, 5 runs (108 atoms): 51 to 433 s each on 16 vCPUs (AMD EPYC, Intel Xeon).", "r²SCAN+rVV10 spin–orbit single point in our DFT code (108 atoms): 14 s on one H200.", "r²SCAN+rVV10 spin–orbit single point with a search for a lower electronic state in our DFT code, 4 runs (108 atoms): 19 to 89 s each on one H200.", "HSE06 search for a lower electronic state in our DFT code (108 atoms): 2,315 s on 32 vCPUs (AMD EPYC).", "screened hybrid single point with a search for a lower electronic state in our DFT code (108 atoms): 1,588 s on 32 vCPUs (AMD EPYC).", "r²SCAN+rVV10 spin–orbit single point with a search for a lower electronic state in our DFT code (108 atoms): 415 s on 32 vCPUs (AMD EPYC)."]}